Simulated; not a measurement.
{"formula": "Fe3Al", "space_group": "Fm-3m", "property": "relaxed structure and ground state", "method": {"name": "HSEsol", "program": "dft", "in_general": "The crystal is relaxed with density functional theory in a plane-wave PAW code, using HSEsol, a hybrid of PBEsol with a quarter of exact exchange at short range, with spin. DFT starts from a learned potential's guess (PET-MAD or PET-OMat) where that lies near the starting structure, and from the starting structure too where the guess goes far. A few collinear magnetic orders are tried wherever a moment survives, and the relaxation keeps the starting symmetry unless such an order lowers it. All this is at 0 K, for perfectly ordered crystals, without zero-point energy, spin–orbit coupling, a Hubbard U or long-range dispersion forces. Here r²SCAN relaxes each crystal first and searches its magnetic orders. HSEsol then relaxes it again on a coarser k-mesh, and its energy is corrected to the usual mesh by the change that r²SCAN shows between the two. In HSE06, where we tested it, that leaves an error of about 2 meV per atom in an insulator, and up to 20 in a metal. Where both functionals give a crystal no moments and a gap of over 0.15 eV, and r²SCAN shows that the coarser mesh displaces its structure, that is corrected in the same way.", "caveats": ["In a magnetic alloy or element, HSEsol has several states of the d orbitals, and one of lower symmetry may lie below this one. In our tests in HSE06 one did in four of eight such metals, by 0.04 to 0.21 eV per atom. Opposed spins can themselves lower the symmetry and reach such a state, so the difference between the two orders may be off by as much.", "HSEsol keeps HSE06's screening length, which HSE06's authors chose partly by its agreement with 13 solids' measured band gaps."]}, "notes": ["In a magnetic alloy or element, HSEsol has several states of the d orbitals, and one of lower symmetry may lie below this one. In our tests in HSE06 one did in four of eight such metals, by 0.04 to 0.21 eV per atom. Opposed spins can themselves lower the symmetry and reach such a state, so the difference between the two orders may be off by as much.", "HSEsol began from r²SCAN's result, and ran on a coarser k-mesh. Its energy is corrected to the usual mesh by the change that r²SCAN shows between the two, which in a metal leaves it uncertain by 5 to 20 meV per atom."], "values": {"volume_Å3_per_atom": 12.32, "density_g_per_cm3": 6.55, "formation_energy_eV_per_atom": -0.109, "band_gap_eV": 0.0, "magnetic_order": "ferromagnetic", "net_spin_moment_μB_per_formula_unit": 8.38, "largest_atomic_spin_moment_μB": 3.06}, "structure": {"cell": {"a": 5.82}, "sites": [["Fe", "4a", 0, 0, 0], ["Fe", "8c", 0.25, 0.25, 0.25], ["Al", "4b", 0.5, 0.5, 0.5]], "relaxed_in": "HSEsol", "starting_structure": "a calculated one from the Materials Project", "before_relaxation": {"space_group": "Fm-3m", "cell": {"a": 5.774}, "sites": [["Fe", "4a", 0, 0, 0], ["Fe", "8c", 0.25, 0.25, 0.25], ["Al", "4b", 0.5, 0.5, 0.5]]}}, "notes_on_the_results": {"notes": ["Relaxed Fe₃Al: space group Fm-3m, 4 atoms in the primitive cell, 12.32 Å³ per atom, 6.55 g/cm³", "Neighbours: Fe1 has 8 Fe at 2.52 Å and 6 Al at 2.91 Å. Fe2 has 4 Al at 2.52 Å and 10 Fe (4 at 2.52 and 6 at 2.91 Å). Al has 14 Fe (8 at 2.52 and 6 at 2.91 Å).", "Formation energy: −0.109 eV per atom, from ferromagnetic bcc Fe (space group Im-3m) and fcc Al (space group Fm-3m).", "Magnetism: ferromagnetic, with a net moment of 8.38 μB per formula unit (μ₀M = 1.983 T). The moments within atomic spheres, whose radii are about 0.4 of each atom's shortest bond and so grow with it, are Fe1 2.88, Fe2 3.06, Al −0.14 μB. r²SCAN searched the magnetic orders from nine collinear starts, and its best with opposed spins was then relaxed in HSEsol too. In HSEsol that lies 95 meV per Fe above parallel spins, give or take 27 on these k-meshes. In r²SCAN itself, the best order with opposed spins lies 121 meV per Fe above parallel spins.", "r²SCAN had relaxed the crystal to 12.10 Å³ per atom.", "Band gap (HSEsol): none, so it is a metal."]}, "run_times": {"this_calculation": ["r²SCAN single point, 13 runs: from 3 s (4 atoms, 6×6×6 k-mesh, spin-polarised) to 13 s (8 atoms, 864 k-points, spin-polarised) on 4 vCPUs, summing to 79 s.", "r²SCAN single point, 2 runs (16 atoms, spin-polarised): 6 s (216 k-points, light settings) and 26 s (480 k-points) on 16 vCPUs.", "r²SCAN relaxation, 3 runs (spin-polarised): from 6 s (4 atoms, 9×9×9 k-mesh, 6 steps) to 48 s (8 atoms, 500 k-points, 7 steps) on 4 vCPUs, summing to 67 s.", "r²SCAN relaxation, 3 runs (spin-polarised): from 10 s (8 atoms, 392 k-points, 7 steps) to 67 s (16 atoms, 210 k-points, 11 steps) on 16 vCPUs, summing to 1.7 min.", "HSEsol single point, 4 runs (spin-polarised): from 72 s (4 atoms, 8×8×8 k-mesh) to 3.5 min (8 atoms, 256 k-points) on 16 vCPUs, summing to 9.3 min.", "HSEsol relaxation, 2 runs (spin-polarised): 4.2 min (4 atoms, 8×8×8 k-mesh, 6 steps) and 6.8 min (8 atoms, 256 k-points, 5 steps) on 16 vCPUs (AMD EPYC).", "r²SCAN single point, 2 runs (8 atoms, spin-polarised): 13 s (256 k-points) and 27 s (864 k-points) on 4 vCPUs (AMD EPYC).", "Together these used 6.2 vCPU-hours."]}}